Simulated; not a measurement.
{"formula": "Cs3NaU2S6", "space_group": "C2/m", "property": "Bader charges", "method": {"name": "r²SCAN+rVV10, with Bader's analysis of the density", "program": "our DFT code", "known_error": "In our tests on over 100 crystals, our DFT code's and VASP's mean charges of an element differed by 0.01 e in the median, and by about 0.3 e at most, in perchlorates, where our DFT code's match a calculation with all the electrons."}, "notes": ["A Bader charge is not an oxidation state: in a salt it's usually smaller, and in an alloy it also counts how the atoms share the space.", "Our own script averages the atoms' charges, and gives any maximum of the density on a bond between two like atoms of a non-metal or metalloid to those atoms.", "Electrons between the atoms, as in an electride, count as an atom's unless the density has a maximum there.", "The values leave out spin–orbit coupling.", "The remaining notes are on the crystal's structure and ground state.", "A partly filled 5f shell has several states in r²SCAN, and a calculation can end in one that is up to 0.1 eV per atom above the lowest, with another gap and another ranking of the magnetic orders.", "The ground state's moments on uranium are the spins alone, without the orbital moments that spin–orbit coupling brings. The real moments on uranium, and their order, may be quite different, or they may vanish.", "r²SCAN puts the filled 5f levels of uranium too high and the empty ones too low, which can close a gap, and then makes its magnetic order unreliable.", "The ground state's two gaps alone don't show whether spin–orbit coupling has inverted the bands.", "r²SCAN+rVV10 can give a metal moments that are too large, or that the real one lacks, and can choose the wrong order."], "caution": "The crystal's structure or ground state is in some doubt; see the notes after the results.", "structure": {"cell": {"a": 7.146, "b": 12.382, "c": 8.334, "beta": 106.41}, "sites": [["Cs", "2a", 0, 0, 0], ["Cs", "4g", 0, 0.3439, 0], ["Na", "2d", 0, 0.5, 0.5], ["U", "4h", 0, 0.1672, 0.5], ["S", "4i", 0.2017, 0, 0.6804], ["S", "8j", 0.2427, 0.3191, 0.6865]], "relaxed_in": "r²SCAN+rVV10", "starting_structure": "a calculated one from the Alexandria database"}, "values": {"mean_charges_e": {"Cs": 0.79, "Na": 0.87, "U": 2.11, "S": -1.24}, "mean_basin_volumes_Å3": {"Cs": 35.8, "Na": 9.8, "U": 20.0, "S": 32.8}}, "ground_state": {"method": "r²SCAN+rVV10", "program": "our DFT code", "energy_above_hull_meV_per_atom": 0, "magnetic_order": "ferromagnetic", "kind_of_order_is_decided_in_this_method": false}, "notes_on_the_results": {"notes": ["The remaining notes are on the crystal's structure and ground state.", "The magnetic order is undecided, since the states that were compared may fill their orbitals differently.", "The ground state's bands, in r²SCAN+rVV10, touch or overlap only slightly, and that functional can close a real gap."]}, "run_times": {"this_property": ["Our DFT code, r²SCAN+rVV10 single point with Bader charges (12 atoms, 240 k-points, spin-polarised): 1.7 min on 16 vCPUs (Intel Xeon)."]}}